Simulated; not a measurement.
{"formula": "CrV2S6", "space_group": "P2/c", "property": "lattice thermal conductivity", "of": {"temperature_K": 600}, "method": {"name": "the phonons' Boltzmann equation with three-phonon, four-phonon and isotope scattering but none by spins, and wave-like tunnelling between branches, on forces from r²SCAN+rVV10", "program": "The DFT code, phono3py 4.13 and FourPhonon 1.3, with our own scripts for the force constants", "known_error": "In our test of r²SCAN+rVV10 near 300 K on 14 crystals of layers or chains, and none of molecules, it was typically a factor of 1.4 from the measured value, and mostly too high. None of those was a metal or a magnet, or held hydrogen."}, "notes": ["The crystal is taken as perfectly ordered, and any mixing of its elements on one kind of site, as in a solid solution, would usually lower the conductivity, and greatly if their masses differ widely.", "The conductivity is a mean over directions, for the perfect lattice as it is at 0 K, whether or not that survives to this temperature.", "The force constants were fitted to the forces in 38 randomly displaced supercells, without the long-range forces of Born charges, for which the crystal's gap in r²SCAN+rVV10 is too narrow.", "Across weak bonds the value is the least sure: in three layered crystals, other random supercells moved it by 11 to 24%, and the ratio of the best direction to the worst by up to 37%.", "The forces are those of the antiferromagnetic state that was calculated, at 0 K. Heat that the spins carry is left out, and so is their scattering of phonons. That scattering would lower the lattice's part, above all where the spins are disordered. In our test at 300 K, MnF₂, MnO and MnTe, and NiO and Fe₂O₃ with a U, came out at 0.7 to 1.4 times their measured conductivities, but Cr₂O₃ at 3.4 times.", "The strongest bonds set the cubic forces' share, which says little of a loosely held atom.", "The carriers' medians are weighted by the heat that each mode carries, and that of the free path needn't be the product of the other two. These medians follow whichever modes still carry the heat, so more scattering can raise them.", "The carriers' speed along a direction is only its part that way, and the figures that name no direction are of the mean.", "Branches are counted from the lowest at each wavevector.", "The phonons' mesh has 357 wavevectors, and a listed mode's share of the heat is that of all its equivalent wavevectors together. The modes nearest Γ also stand for the longer waves that the mesh misses, so their shares, and those of the lowest frequencies, depend on the mesh.", "Tunnelling between branches is in the conductivity, and is left out of the shares of the heat and of the medians.", "An element's sites are numbered in the order in which the structure lists them.", "The heat capacity and the diffusivity too are the vibrations' alone.", "Wavevectors q are in the reciprocal axes of the conventional cell.", "The remaining notes are on the crystal's structure and ground state.", "r²SCAN+rVV10 can choose the wrong magnetic order, or give one to a crystal that really has none."], "caution": "Some of these results are doubtful; see the notes after them.", "values": {"conductivity_W_per_m_K": 2.7, "conductivity_by_axis_W_per_m_K": {"a": 1.8, "b": 3.5, "c": 2.0}, "principal_conductivities_W_per_m_K": [1.0, 3.5, 3.5], "isotopically_pure_conductivity_W_per_m_K": 2.7, "conductivity_in_100_nm_grains_W_per_m_K": 2.0, "conductivity_by_axis_within_one_100_nm_grain_W_per_m_K": {"a": 1.3, "b": 2.9, "c": 1.4}, "frequency_below_which_heat_is_carried_in_100_nm_grains_cm-1": {"50%": 51, "90%": 114}, "percent_of_heat_by_the_lowest_three_branches_in_100_nm_grains": 59, "lattice_thermal_diffusivity_mm2_per_s": 1.2, "isochoric_heat_capacity_MJ_per_m3_K": 2.2, "heat_carriers": {"median_free_path_nm": 26, "median_speed_km_per_s": 2.9, "median_lifetime_ps": 7.9, "percent_of_heat_capacity_that_carries_half_the_heat": 0.76}, "heat_carriers_along_the_best_direction": {"median_speed_km_per_s": 2.5, "median_lifetime_ps": 5.3, "percent_of_heat_capacity_that_carries_half_the_heat": 0.79}, "heat_carriers_along_the_worst_direction": {"median_speed_km_per_s": 2.0, "median_lifetime_ps": 17, "percent_of_heat_capacity_that_carries_half_the_heat": 0.11}, "frequency_below_which_heat_is_carried_cm-1": {"50%": 44, "90%": 100}, "percent_of_heat_by_frequency_cm-1": {"0 to 40": 46, "40 to 60": 23, "60 to 80": 15, "80 to 100": 6, "100 to 120": 3, "120 to 140": 2, "140 to 160": 1, "over 160": 4}, "percent_of_heat_by_branch": {"1": 24, "2": 24, "3": 19, "4": 11, "5": 6, "6": 5, "7 to 54": 11}, "modes_that_carry_the_most_heat": [{"branch": 3, "at": "q = (1/7, 0, 0)", "equivalent_wavevectors": 2, "frequency_cm-1": 35, "speed_km_per_s": 5.6, "lifetime_ps": 22, "percent_of_heat": 3.8}, {"branch": 1, "at": "q = (1/7, 1/17, −1/3)", "equivalent_wavevectors": 4, "frequency_cm-1": 25, "speed_km_per_s": 3.4, "lifetime_ps": 21, "percent_of_heat": 2.4}, {"branch": 3, "at": "q = (1/7, 0, −1/3)", "equivalent_wavevectors": 2, "frequency_cm-1": 30, "speed_km_per_s": 3.2, "lifetime_ps": 34, "percent_of_heat": 2.1}, {"branch": 4, "at": "q = (0, 0, 1/3)", "equivalent_wavevectors": 2, "frequency_cm-1": 39, "speed_km_per_s": 5.5, "lifetime_ps": 10, "percent_of_heat": 2.1}, {"branch": 3, "at": "q = (1/7, 1/17, −1/3)", "equivalent_wavevectors": 4, "frequency_cm-1": 38, "speed_km_per_s": 4.5, "lifetime_ps": 10, "percent_of_heat": 2.0}, {"branch": 2, "at": "q = (0, 0, 1/3)", "equivalent_wavevectors": 2, "frequency_cm-1": 25, "speed_km_per_s": 3.6, "lifetime_ps": 24, "percent_of_heat": 2.0}, {"branch": 2, "at": "q = (1/7, 0, 0)", "equivalent_wavevectors": 2, "frequency_cm-1": 23, "speed_km_per_s": 3.6, "lifetime_ps": 27, "percent_of_heat": 1.9}, {"branch": 3, "at": "q = (1/7, 1/17, 0)", "equivalent_wavevectors": 4, "frequency_cm-1": 48, "speed_km_per_s": 5.2, "lifetime_ps": 7.5, "percent_of_heat": 1.8}], "heat_capacity_weighted_anharmonic_linewidth_percent_of_frequency": 6.5, "cubic_forces_at_classical_thermal_displacements_percent_of_harmonic": 24, "four_phonon_percent_of_heat_carrying_phonons_scattering": 11, "tunnelling_percent_of_conductivity": 11}, "structure": {"cell": {"a": 7.074, "b": 3.262, "c": 15.059, "beta": 109.26}, "sites": [["Cr", "2e", 0, 0.2451, 0.25], ["V", "4g", 0.3294, 0.3303, 0.912], ["S", "4g", 0.0884, 0.2416, 0.4157], ["S", "4g", 0.2441, 0.2571, 0.7524], ["S", "4g", 0.4243, 0.2343, 0.0801]], "relaxed_in": "r²SCAN+rVV10", "starting_structure": "a calculated one from the Alexandria database"}, "ground_state": {"method": "r²SCAN+rVV10", "program": "dft", "energy_above_hull_meV_per_atom": 61, "magnetic_order": "antiferromagnetic"}, "notes_on_the_results": {"notes": ["Those differ slightly, which adds to the error of any difference between the runs, and can by itself fail a check.", "The direction of the lowest principal value lies 33° from a.", "The conductivity would be 12% higher without four-phonon scattering, and 1% lower in the relaxation-time approximation.", "Our own correction for the longest sound waves, which phono3py's mesh samples poorly, gives 13% of the conductivity.", "The grains' walls are taken to scatter every phonon. The conductivity in grains includes 0.29 W/(m K) of tunnelling, which was calculated again with the walls' scattering added to the modes' widths. The values by axis within one grain include tunnelling.", "Tunnelling isn't calculated again for the mean values without four-phonon scattering and with one isotope of each element, but is held at 0.29 W/(m K).", "By the fitted force constants, the lowest optical mode at Γ is 51 cm⁻¹, moving the atoms mostly along a, with 56% of its kinetic energy on S (30% on S3 and 22% on S1) and 44% on V; and the lowest mode of the waves that double the cell, at q = (1/2, 0, 0), is 25 cm⁻¹, with 55% of its kinetic energy on S (19% on S1 and 18% on S2), 30% on V and 15% on Cr. Under 40 cm⁻¹ the fit can be off by tens of cm⁻¹, and can hide a weak instability. A mode can be low because its atoms are heavy, so these shares needn't show which atom is held most loosely. But a separate calculation by frozen waves gave 9i cm⁻¹ for the lowest mode of the waves that double the cell. So at least one of the two calculations is off there, and the conductivity may be too.", "At 600 K its phonons are strongly damped. Heat then also shifts their frequencies, which is left out, and can change the value by a third or more.", "The fitted force constants give no imaginary phonon.", "Its harmonic spectrum, by frozen waves, leaves it unsettled whether any mode is imaginary. The lowest came out at 9i cm⁻¹ at q = (0, 1/2, 0).", "The remaining notes are on the crystal's structure and ground state.", "The crystal's relaxation began in space group C2/m with 9 atoms in the primitive cell, and didn't keep that symmetry.", "The pattern of the opposed spins is in doubt, since the order that was lowest in rougher runs seems to lack a change of structure by which the ground state gained.", "Against the structure on which the magnetic orders were first compared, the lowest one's relaxation strains the crystal by up to 1.7% and shifts atoms by up to 0.27 Å.", "Calculated moments can open a gap as narrow as this crystal's in one that is really a metal, as r²SCAN's do in TaSe₂, though a real gap may also be wider."]}, "run_times": {"this_property": ["Drawing of randomly displaced supercells: 3 s on 4 vCPUs (Intel Xeon).", "r²SCAN+rVV10 single point, 43 runs (spin-polarised): from 2.3 min (108 atoms, 12 k-points) to 12 min (180 atoms, 15 k-points) on 16 vCPUs, summing to 4.1 h.", "r²SCAN+rVV10 single point, with its SCF unconverged (144 atoms, 12 k-points, spin-polarised): 52 min on 32 vCPUs (AMD EPYC).", "r²SCAN+rVV10 single point (144 atoms, 12 k-points, spin-polarised): 3.6 h on 32 vCPUs (AMD EPYC).", "phono3py and FourPhonon, phonon Boltzmann transport with three-phonon scattering and randomly sampled four-phonon processes, after a fit of force constants to given forces (18 atoms, 357 three-phonon q-points): 5.5 min on 16 vCPUs (AMD EPYC).", "Together these used 208 vCPU-hours."]}}